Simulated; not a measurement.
{"formula": "Mn2SiO3(OH)2·H2O", "space_group": "Pca2_1", "property": "orbital make-up of the electronic states", "method": {"name": "r²SCAN+U+rVV10 (U = 1.7 eV on Mn), with Löwdin's projections of the states", "program": "our DFT code", "known_error": "In our tests on eleven compounds of Cr to Ni, VASP's U, which acts on other orbitals than our DFT code's, gave the d states 1 to 9 points more of the valence edge, in one made the lowest empty state another band's, and moved the d states' centre up by up to 0.4 eV and the anion's p down by up to 0.6 in the five where those were compared, while another choice of orbitals often changes a share by 10 to 60% of itself."}, "notes": ["Our DFT code projects the states on free atoms' orbitals, made orthogonal by Löwdin's method, and our own script averages over energy, so counts and shares are approximate.", "A shell's centre is the mean energy of the middle 80% of its filled states, over all its element's atoms, and its marks are the means around their 10% and 90% points. Its count includes its share of the bonds, so a formally empty shell has one too.", "What a shell has below the lowest energy that is counted, as in the 2s bands of N, O and F, is left out, so its count can be short.", "Energies are from the valence-band top, and states are counted down to −12 eV. A shell may have gaps between its marks, so its centre is a mean and needn't be a level. Weight in a distant band can pull a mark far out, and the centre too.", "The U lowers the filled states of the shell that it acts on and raises the empty ones, so these figures depend on its size.", "The shares of the highest filled and the lowest empty state are means over any states that are degenerate with them. Those within 0.3 eV can differ, since a flatter band nearby can outweigh that state.", "The remaining notes are on the crystal's structure and ground state.", "In our tests on oxides of divalent Mn or Ni, the gap in r²SCAN with a U was mostly too narrow, by up to 1.8 eV.", "r²SCAN+U+rVV10 can choose the wrong magnetic order, or give one to a crystal that really has none."], "caution": "Some of these results are doubtful; see the notes after them.", "values": {"filled_shells": {"Mn 3d": {"electrons_per_atom": 5.2, "centre_eV": -2.34, "lower_mark_eV": -5.1, "upper_mark_eV": -0.4}, "H 1s": {"electrons_per_atom": 0.3, "centre_eV": -8.04, "lower_mark_eV": -9.3, "upper_mark_eV": -5.7}, "Si 3p": {"electrons_per_atom": 0.9, "centre_eV": -6.36, "lower_mark_eV": -9.0, "upper_mark_eV": -3.7}, "O 2p": {"electrons_per_atom": 5.2, "centre_eV": -4.78, "lower_mark_eV": -8.1, "upper_mark_eV": -2.3}}, "shares_within_0.3_eV_of_the_valence_band_top_percent": {"Mn 3d": 57, "O 2p": 39, "the rest": 4}, "shares_within_0.3_eV_of_the_conduction_band_bottom_percent": {"H 1s": 20, "O 2p": 3, "Si 3p": 1, "Mn 3d": 1, "the rest": 75}, "shares_of_the_highest_filled_state_percent": {"Mn 3d": 54, "O 2p": 42, "the rest": 3}, "shares_of_the_lowest_empty_state_percent": {"H 1s": 20, "O 2p": 1, "Si 3p": 1, "Mn 3d": 1, "the rest": 77}}, "structure": {"cell": {"a": 12.672, "b": 7.178, "c": 5.322}, "sites": [["Mn", "4a", 0.0409, 0.1696, 0], ["Mn", "4a", 0.1891, 0.183, 0.4797], ["H", "4a", -0.0006, 0.334, 0.5038], ["H", "4a", 0.0636, 0.4804, 0.6795], ["H", "4a", 0.1187, 0.889, 0.2335], ["H", "4a", 0.1818, 0.4601, 0.1288], ["Si", "4a", 0.1855, 0.7879, 0.7949], ["O", "4a", 0.0518, 0.3432, 0.6446], ["O", "4a", 0.0727, 0.6913, 0.7492], ["O", "4a", 0.0754, 0.9851, 0.3078], ["O", "4a", 0.1762, 0.3256, 0.1316], ["O", "4a", 0.1818, 0.0124, 0.8076], ["O", "4a", 0.2307, 0.7172, 0.0738]], "relaxed_in": "r²SCAN+U+rVV10 (U = 1.7 eV on Mn)", "starting_structure": "a measured one from the Crystallography Open Database"}, "ground_state": {"method": "r²SCAN+U+rVV10", "program": "our DFT code", "energy_above_hull_meV_per_atom": 0, "magnetic_order": "antiferromagnetic"}, "notes_on_the_results": {"notes": ["The rest of the states lies in shells that aren't named, such as most elements' outer s, or in no orbital, as between the atoms. At the conduction-band bottom it is so large that the named shells are a poor description. Most metals' empty p shells aren't projected on, so their neighbours' counts and shares take in part of that weight."]}, "run_times": {"this_property": ["Our DFT code, r²SCAN+U+rVV10 single point with density of states (52 atoms, 60 k-points, 440-point k-mesh for the density of states, spin-polarised): 8.1 min on 16 vCPUs (AMD EPYC)."]}}